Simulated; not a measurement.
{"formula": "Ti2FeAs", "space_group": "P2_1/m", "property": "orbital make-up of the electronic states", "method": {"name": "r²SCAN, with Löwdin's projections of the states", "program": "our DFT code", "known_error": "In our tests on 61 crystals, our DFT code and VASP agreed within 0.05 eV on a centre and 1 point on a share nine times in ten, but another choice of orbitals often changes a share by 10 to 60% of itself, and typically moves a centre by 0.1 eV, or by 0.3 for an early metal's d and 0.7 for a metal's p."}, "notes": ["Our DFT code projects the states on free atoms' orbitals, made orthogonal by Löwdin's method, and our own script averages over energy, so counts and shares are approximate.", "A shell's centre is the mean energy of the middle 80% of its filled states, over all its element's atoms, and its marks are the means around their 10% and 90% points. Its count includes its share of the bonds, so a formally empty shell has one too.", "Energies are from the Fermi level, and states are counted down to −12 eV, or −17 for Ti 3d, As 4s and As 4p. A shell may have gaps between its marks, so its centre is a mean and needn't be a level. Weight in a distant band can pull a mark far out, and the centre too.", "Densities of states are of both spins, and are converged to about 5%, except beside narrow peaks and in dips. Those at the Fermi level are averaged over about 0.1 eV, so beside a steep edge they take in its tail.", "The rest of the states lies in shells that aren't named, such as most elements' outer s, or in no orbital, as between the atoms. Most metals' empty p shells aren't projected on, so their neighbours' counts and shares take in part of that weight.", "The remaining notes are on the crystal's structure and ground state.", "r²SCAN puts the magnetic metals Cr, Fe and Co too low in energy beside many of their compounds, so one that has been made can seem unstable, most of all where that element is among its competing phases.", "r²SCAN can give a metal moments that are too large, or that the real one lacks, and can choose the wrong order."], "values": {"filled_shells": {"Ti 3d": {"electrons_per_atom": 3.0, "centre_eV": -1.78, "lower_mark_eV": -4.7, "upper_mark_eV": -0.3}, "Fe 3d": {"electrons_per_atom": 6.8, "centre_eV": -2.22, "lower_mark_eV": -3.9, "upper_mark_eV": -0.9}, "As 4s": {"electrons_per_atom": 1.6, "centre_eV": -12.19, "lower_mark_eV": -12.8, "upper_mark_eV": -8.6}, "As 4p": {"electrons_per_atom": 4.0, "centre_eV": -4.34, "lower_mark_eV": -6.0, "upper_mark_eV": -1.6}}, "states_at_the_fermi_level_per_eV_per_atom": 0.61, "mean_states_per_eV_per_atom_in_ranges_from_the_fermi_level": {"−1.5 to 0 eV": 0.94, "−0.3 to 0 eV": 0.77, "0 to 0.3 eV": 0.48, "0 to 1.5 eV": 0.8}, "shares_at_the_fermi_level_percent": {"Ti 3d": 65, "Fe 3d": 18, "As 4p": 6, "As 4s": 1, "the rest": 11}, "states_at_the_fermi_level_per_eV_per_atom_of_its_element": {"Ti 3d": 0.79, "Fe 3d": 0.43, "As 4s": 0.014, "As 4p": 0.14}}, "structure": {"cell": {"a": 5.072, "b": 3.607, "c": 7.088, "beta": 110.5}, "sites": [["Ti", "2e", 0.1944, 0.25, 0.4162], ["Ti", "2e", 0.7414, 0.25, 0.9371], ["Fe", "2e", 0.1096, 0.25, 0.7852], ["As", "2e", 0.6213, 0.25, 0.2875]], "relaxed_in": "r²SCAN", "starting_structure": "a guess, made by putting other elements into a structure that a learned potential had relaxed, and scaling its cell"}, "ground_state": {"method": "r²SCAN", "program": "our DFT code", "energy_above_hull_meV_per_atom": 185, "magnetic_order": "antiferromagnetic"}, "notes_on_the_results": {"notes": ["Within 1.5 eV of the Fermi level the density of states, per eV and atom and averaged over about 0.1 eV, is highest (1.34) at +1.45 eV. Within 1.5 eV of the Fermi level it is lowest (0.43) at +0.30 eV."]}, "run_times": {"this_property": ["Our DFT code, r²SCAN single point with density of states (16 atoms, 210 k-points, 1,170-point k-mesh for the density of states, spin-polarised): 1.9 min on 16 vCPUs (AMD EPYC)."]}}